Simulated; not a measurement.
{"formula": "LaF3", "space_group": "P6_3cm", "property": "electronic permittivity and Born charges", "method": {"name": "HSE06 perturbation theory, with the ions held, on the structure from r²SCAN", "program": "dft", "known_error": "In our tests of HSE06 on 19 crystals without moments, the electronic permittivity was typically 2% from the measured one, and at worst 35% too low."}, "notes": ["The indices and the reflectance, at normal incidence, hold well below the gap and above the vibrations, and the polarisability is by Clausius and Mossotti's relation. A single permittivity is a mean over directions, and the single index and the reflectance follow from the mean electronic permittivity. The principal indices are listed lowest first, and the birefringence is their spread.", "Tensors have x along a and y in the plane of a and b, and a Born tensor is that of the atom at its site's listed position, with a row for each direction of the field. An element's sites are numbered in the structure's order.", "The structure's stability wasn't tested in HSE06.", "The remaining notes are on the crystal's structure and ground state.", "The gap of a halide in r²SCAN is typically 25 to 35% too narrow, by our tests."], "structure": {"cell": {"a": 7.179, "c": 7.348}, "sites": [["La", "6c", 0.3267, 0, 0], ["F", "2a", 0, 0, 0.0716], ["F", "4b", "1/3", "2/3", 0.4537], ["F", "6c", 0.2802, 0, 0.3312], ["F", "6c", 0.3755, 0, 0.6686]], "relaxed_in": "r²SCAN", "starting_structure": "a calculated one from the Materials Project"}, "values": {"electronic_permittivity": 2.64, "refractive_index": 1.62, "principal_refractive_indices": [1.62, 1.625, 1.625], "birefringence": 0.006, "reflectance_below_the_gap": 0.056, "electronic_polarisability_Å3_per_formula_unit": 4.61, "electronic_permittivity_tensor": [[2.64, 0, 0], [0, 2.64, 0], [0, 0, 2.62]], "born_charges_e": [{"site": "La", "mean": 4.1, "tensor": [[4.22, 0, -0.03], [0, 4.0, 0], [0.15, 0, 4.08]]}, {"site": "F1", "mean": -1.37, "tensor": [[-1.68, 0, 0], [0, -1.68, 0], [0, 0, -0.76]]}, {"site": "F2", "mean": -1.37, "tensor": [[-1.7, -0.01, 0], [0.01, -1.7, 0], [0, 0, -0.72]]}, {"site": "F3", "mean": -1.37, "tensor": [[-0.98, 0, 0.2], [0, -1.44, 0], [0.19, 0, -1.68]]}, {"site": "F4", "mean": -1.36, "tensor": [[-1.41, 0, 0.25], [0, -1.0, 0], [0.22, 0, -1.67]]}]}, "measured": ["Measured on LaF3 (P-3c1): refractive index 1.6 (single crystal, at 550 nm, birefringent).", "Measured on LaF3 (tysonite, P-3c1): refractive index 1.6 (single crystal)."], "ground_state": {"method": "r²SCAN", "program": "dft", "energy_above_hull_meV_per_atom": 0, "magnetic_order": "none"}, "run_times": {"this_property": ["HSE06 single point (24 atoms, 2×2×2 k-mesh): 12 s on 16 vCPUs (AMD EPYC).", "HSE06 DFPT permittivity and Born charges with their ground state (24 atoms, 2×2×2 k-mesh, further k-points of its own for the field's response): 52 s on 16 vCPUs (AMD EPYC).", "Together these used 17 vCPU-minutes."]}}